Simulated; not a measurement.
{"formula": "CaHfSb", "space_group": "P4/nmm", "property": "relaxed structure and formation energy", "method": {"name": "r²SCAN+rVV10", "program": "dft"}, "notes": ["A learned potential took the relaxation's first steps, and DFT finished it. No distortion of lower symmetry was looked for, except any that an order of spins or orbitals brings, so the crystal may be unstable against one.", "The values with spin–orbit coupling rest on a further run, with no atom moved. All the others leave it out.", "The hull is built from a list of measured and predicted phases of these elements, in the same method. Most of those were relaxed by a learned potential and then loosely by DFT, which in a few left the potential's cell as it was.", "In our tests the cohesive energies of 22 transition metals missed by 0.4 eV per atom on average, and a compound carries its elements' errors in proportion.", "The states at the Fermi level are averaged over about 0.1 eV.", "The formation energy is relative to fcc Ca, hcp Hf and rhombohedral Sb.", "Our list of phases has no other structure of this formula, so none was compared."], "values": {"formation_energy_eV_per_atom": -0.804, "energy_above_hull_meV_per_atom": 75, "cohesive_energy_eV_per_atom": 4.7, "band_gap_eV": 0.0, "states_at_fermi_level_per_eV_per_atom": 0.29, "unenhanced_sommerfeld_coefficient_mJ_per_K2_per_mol_of_atoms": 0.68, "density_g_per_cm3": 7.29, "volume_Å3_per_atom": 25.85, "magnetic_order": "none", "formation_energy_with_spin_orbit_eV_per_atom": -0.801, "band_gap_with_spin_orbit_eV": 0.0, "states_at_fermi_level_with_spin_orbit_per_eV_per_atom": 0.29, "dimensions_of_bonding": 3, "is_polar": false, "nearest_neighbours_Å": {"Hf–Sb": 3.04, "Ca–Sb": 3.14}, "neighbours": {"Ca": "5 Sb (4 at 3.14 and 1 at 3.30 Å), 4 Hf at 3.58 Å and 4 Ca at 4.01 Å", "Hf": "4 Sb at 3.04 Å, 4 Hf at 3.06 Å and 4 Ca at 3.58 Å", "Sb": "4 Hf at 3.04 Å and 5 Ca (4 at 3.14 and 1 at 3.30 Å)"}, "lowest_mixture_of_other_formulas": [{"formula": "Hf3Sb", "space_group": "I-4", "share_of_atoms": 0.444, "formation_energy_eV_per_atom": -0.456, "structure_is_from": "the Materials Project"}, {"formula": "Ca16Sb11", "space_group": "P-42_1m", "share_of_atoms": 0.429, "formation_energy_eV_per_atom": -1.224, "structure_is_from": "Alexandria"}, {"formula": "Ca5Sb3", "space_group": "Pnma", "share_of_atoms": 0.127, "formation_energy_eV_per_atom": -1.196, "structure_is_from": "the Materials Project"}], "energy_above_that_mixture_meV_per_atom": 75}, "structure": {"origin_choice": 2, "cell": {"a": 4.326, "c": 8.288}, "sites": [["Ca", "2c", 0.25, 0.25, 0.3437], ["Hf", "2a", 0.75, 0.25, 0], ["Sb", "2c", 0.25, 0.25, 0.7424]], "relaxed_in": "r²SCAN+rVV10", "before_relaxation": {"source": "a calculated one from the Alexandria database", "space_group": "P4/nmm", "origin_choice": 2, "cell": {"a": 4.361, "c": 8.34}, "sites": [["Ca", "2c", 0.25, 0.25, 0.3429], ["Hf", "2a", 0.75, 0.25, 0], ["Sb", "2c", 0.25, 0.25, 0.7431]]}}, "notes_on_the_results": {"notes": ["No lower state came from starting with parallel or opposed spins. The first, coarse run had moments, which died in the relaxation.", "Its electrons could fill whole bands, but these overlap the next by at least 1.72 eV."], "on_the_method": {"known_error": "On compounds with a large volume per atom in our tests, it missed measured formation enthalpies by 0.06 eV per atom and volumes by 1.7% on average. Its competing phases and elements may have used any of our builds. Put on one zero, their energies agreed within 0.13 meV per atom in nine of ten, but about one magnetic run in fifty ended in another state."}}, "run_times": {"relaxation_and_ground_state": ["The learned potential PET-MAD, first guess at the structure, which DFT may not use (6 atoms): 9 s on 4 vCPUs (Intel Xeon).", "r²SCAN+rVV10 single point, 9 runs: from 8 s (6 atoms, 192 k-points, light settings) to 28 s (12 atoms, 128 k-points, spin-polarised, light settings) on 4 vCPUs (AMD EPYC), summing to 2.1 min.", "r²SCAN+rVV10 single point, 2 runs (12 atoms, spin-polarised, light settings): 10 s (128 k-points) and 14 s (96 k-points) on 16 vCPUs (AMD EPYC).", "r²SCAN+rVV10 relaxation, 2 runs (6 atoms, 294 k-points, spin-polarised, 5 steps): 17 to 21 s each on 16 vCPUs (AMD EPYC).", "r²SCAN+rVV10 single point with band energies (6 atoms, 294 k-points, bands at 148 k-points): 8 s on 16 vCPUs (AMD EPYC).", "r²SCAN+rVV10 single point with density of states (6 atoms, 128 k-points, 1,024-point k-mesh for the density of states): 15 s on 4 vCPUs (AMD EPYC).", "r²SCAN+rVV10+SOC single point with density of states (6 atoms, 128 k-points, 1,024-point k-mesh for the density of states): 18 s on 16 vCPUs (AMD EPYC).", "Together these used 34 vCPU-minutes."]}}